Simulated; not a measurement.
{"formula": "Zn3CoAl8O16", "space_group": "P-4m2", "property": "Bader charges", "method": {"name": "r²SCAN+U (U = 2.3 eV on Co), with Bader's analysis of the density", "program": "our DFT code", "known_error": "In our tests on over 100 crystals, our DFT code's and VASP's mean charges of an element differed by 0.01 e in the median, and by about 0.3 e at most, in perchlorates, where our DFT code's match a calculation with all the electrons."}, "notes": ["A Bader charge is not an oxidation state: in a salt it's usually smaller, and in an alloy it also counts how the atoms share the space.", "Our own script averages the atoms' charges, and gives any maximum of the density on a bond between two like atoms of a non-metal or metalloid to those atoms.", "The remaining notes are on the crystal's structure and ground state.", "In our tests on oxides, the gap in r²SCAN with a U missed measured ones by 0.5 eV on average, and was about as often too wide as too narrow.", "r²SCAN+U can choose the wrong magnetic order, or give one to a crystal that really has none."], "values": {"mean_charges_e": {"Zn": 1.33, "Co": 1.37, "Al": 2.58, "O": -1.63}, "mean_basin_volumes_Å3": {"Zn": 10.1, "Co": 10.6, "Al": 3.2, "O": 12.4}}, "structure": {"cell": {"a": 5.718, "c": 8.086}, "sites": [["Zn", "1a", 0, 0, 0], ["Zn", "2g", 0, 0.5, 0.2498], ["Co", "1c", 0.5, 0.5, 0.5], ["Al", "4j", 0.25, 0, 0.3746], ["Al", "4k", 0.2497, 0.5, 0.8753], ["O", "4j", 0.2218, 0, 0.6108], ["O", "4j", 0.2781, 0, 0.1386], ["O", "4k", 0.2206, 0.5, 0.6402], ["O", "4k", 0.2784, 0.5, 0.1109]], "relaxed_in": "r²SCAN+U (U = 2.3 eV on Co)", "starting_structure": "a calculated one from the Alexandria database"}, "ground_state": {"method": "r²SCAN+U", "program": "our DFT code", "energy_above_hull_meV_per_atom": 0, "magnetic_order": "antiferromagnetic"}, "run_times": {"this_property": ["Our DFT code, r²SCAN+U single point with Bader charges (56 atoms, 75 k-points, spin-polarised): 60 s on 16 vCPUs (AMD EPYC)."]}}